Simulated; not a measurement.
{"series": "Core levels of the products of the adsorption of compounds of B on bare Si(100), with buckled dimers (p(2×2))", "what_changes": "the ligands", "about": "These values are gathered from the members' own records, and the series may have further members that aren't given here. A pair of members is compared in the methods that have both. The methods disagree on it if two put it in opposite orders, each by more than any stated margin, and it's otherwise too close to tell if one is within that margin. Signs are counted likewise. A percentage is null where the mean size is within the margin. Agreement between methods doesn't show that they're right.", "quantities": [{"quantity": "B 1s binding energy from the clean face's vacuum level, in eV", "methods_and_checks": ["Plane-wave PAW DFT in VASP 6.6.1, as the difference of total energies with and without a core hole, corrected on a surface for the hole's periodic images. Each functional takes the same structure, which r²SCAN+rVV10 in our DFT code relaxed, mostly from a learned potential's proposal. Each element's binding energies are tied to one measured line, so the functionals' agreement on their size shows little, and it's their changes between members that test them. The runs have a frozen core, and on our test molecules r²SCAN's 2p shifts of Al, Si, P and S were on average 6 to 7% larger than all-electron PySCF's, by up to 0.6 eV, and some metals' were off by as large a share or more. A small shift whose initial- and final-state parts nearly cancel can be off by a larger one. A member with unlike atoms of an element gives the sort that its note names. Unless the quantity names an element, that atom can be of another element from one member to the next, as the one that binds comes first. Outside metals each face has its own zero, its vacuum level, so a change of binding energy between faces includes that of their potentials, and spectra wouldn't show it as it stands. Members can differ in their site and coverage, and their own records have the known errors."], "members": [{"member": "BF3", "note": "1s of B in BF2, bonded to 2 F, and to Si of the surface; its own record has a doubt; its sort is unchecked against measurements. Its energy was slow to settle, probably as electrons drifted into a level that the hole pulls down, so every functional's value may include some or all of that transfer.", "r²SCAN": 197.39, "HSE06": 197.43, "PBEsol": 197.43}, {"member": "BCl3", "note": "1s of B in BCl2, bonded to 2 Cl, and to Si of the surface; its own record has a doubt; its sort is unchecked against measurements. Its energy was slow to settle, probably as electrons drifted into a level that the hole pulls down, so every functional's value may include some or all of that transfer.", "r²SCAN": 196.08, "HSE06": 196.21, "PBEsol": 196.21}, {"member": "BMe3", "note": "1s of B in C2H6B, bonded to 2 C, and to Si of the surface; its own record has a doubt; its sort is unchecked against measurements. Its energy was slow to settle, probably as electrons drifted into a level that the hole pulls down, so every functional's value may include some or all of that transfer.", "r²SCAN": 194.29, "HSE06": 194.34, "PBEsol": 194.5}], "agreement": {"margin": 0.1, "all methods": {"on_each_member's_sign": {"agree": 3, "disagree": 0}, "on_each_pair's_order": {"agree": 3, "disagree": 0}}, "HSE06 against r²SCAN": {"on_each_member's_sign": {"agree": 3, "disagree": 0}, "on_each_pair's_order": {"agree": 3, "disagree": 0}, "mean_difference": 0.0733, "mean_absolute_difference_as_percent_of_the_mean_size": 0.0, "mean_absolute_difference_in_changes_between_members_as_percent_of_their_mean_size": 2.9}, "PBEsol against r²SCAN": {"on_each_member's_sign": {"agree": 3, "disagree": 0}, "on_each_pair's_order": {"agree": 3, "disagree": 0}, "mean_difference": 0.127, "mean_absolute_difference_as_percent_of_the_mean_size": 0.1, "mean_absolute_difference_in_changes_between_members_as_percent_of_their_mean_size": 5.5}}}, {"quantity": "shift of the named atom's line from the free molecule's, in eV", "methods_and_checks": ["Plane-wave PAW DFT in VASP 6.6.1, as the difference of total energies with and without a core hole, corrected on a surface for the hole's periodic images. Each functional takes the same structure, which r²SCAN+rVV10 in our DFT code relaxed, mostly from a learned potential's proposal. Each element's binding energies are tied to one measured line, so the functionals' agreement on their size shows little, and it's their changes between members that test them. The runs have a frozen core, and on our test molecules r²SCAN's 2p shifts of Al, Si, P and S were on average 6 to 7% larger than all-electron PySCF's, by up to 0.6 eV, and some metals' were off by as large a share or more. A small shift whose initial- and final-state parts nearly cancel can be off by a larger one. A member with unlike atoms of an element gives the sort that its note names. Unless the quantity names an element, that atom can be of another element from one member to the next, as the one that binds comes first. Outside metals each face has its own zero, its vacuum level, so a change of binding energy between faces includes that of their potentials, and spectra wouldn't show it as it stands. Members can differ in their site and coverage, and their own records have the known errors."], "members": [{"member": "BF3", "note": "1s of B in BF2, bonded to 2 F, and to Si of the surface; counted from free BF3's B bonded to 3 F; its own record has a doubt; its sort is unchecked against measurements. Its energy was slow to settle, probably as electrons drifted into a level that the hole pulls down, so every functional's value may include some or all of that transfer.", "r²SCAN": -5.52, "HSE06": -5.43, "PBEsol": -5.32}, {"member": "BCl3", "note": "1s of B in BCl2, bonded to 2 Cl, and to Si of the surface; counted from free BCl3's B bonded to 3 Cl; its own record has a doubt; its sort is unchecked against measurements. Its energy was slow to settle, probably as electrons drifted into a level that the hole pulls down, so every functional's value may include some or all of that transfer.", "r²SCAN": -3.9, "HSE06": -3.77, "PBEsol": -3.77}, {"member": "BMe3", "note": "1s of B in C2H6B, bonded to 2 C, and to Si of the surface; counted from free BMe3's B bonded to 3 C; its own record has a doubt; its sort is unchecked against measurements. Its energy was slow to settle, probably as electrons drifted into a level that the hole pulls down, so every functional's value may include some or all of that transfer.", "r²SCAN": -1.62, "HSE06": -1.51, "PBEsol": -1.66}], "agreement": {"margin": 0.1, "all methods": {"on_each_member's_sign": {"agree": 3, "disagree": 0}, "on_each_pair's_order": {"agree": 3, "disagree": 0}}, "HSE06 against r²SCAN": {"on_each_member's_sign": {"agree": 3, "disagree": 0}, "on_each_pair's_order": {"agree": 3, "disagree": 0}, "mean_difference": 0.11, "mean_absolute_difference_as_percent_of_the_mean_size": 3.0, "mean_absolute_difference_in_changes_between_members_as_percent_of_their_mean_size": 1.0}, "PBEsol against r²SCAN": {"on_each_member's_sign": {"agree": 3, "disagree": 0}, "on_each_pair's_order": {"agree": 3, "disagree": 0}, "mean_difference": 0.0967, "mean_absolute_difference_as_percent_of_the_mean_size": 3.4, "mean_absolute_difference_in_changes_between_members_as_percent_of_their_mean_size": 6.2}}}, {"quantity": "shift from the substrate's own line, of a surface atom that the species has changed, in eV", "methods_and_checks": ["Plane-wave PAW DFT in VASP 6.6.1, as the difference of total energies with and without a core hole, corrected on a surface for the hole's periodic images. Each functional takes the same structure, which r²SCAN+rVV10 in our DFT code relaxed, mostly from a learned potential's proposal. Each element's binding energies are tied to one measured line, so the functionals' agreement on their size shows little, and it's their changes between members that test them. The runs have a frozen core, and on our test molecules r²SCAN's 2p shifts of Al, Si, P and S were on average 6 to 7% larger than all-electron PySCF's, by up to 0.6 eV, and some metals' were off by as large a share or more. A small shift whose initial- and final-state parts nearly cancel can be off by a larger one. A member with unlike atoms of an element gives the sort that its note names. Unless the quantity names an element, that atom can be of another element from one member to the next, as the one that binds comes first. Outside metals each face has its own zero, its vacuum level, so a change of binding energy between faces includes that of their potentials, and spectra wouldn't show it as it stands. Members can differ in their site and coverage, and their own records have the known errors."], "members": [{"member": "BF3", "note": "2p3/2 of surface Si bonded to 3 Si, and to F of the species; its sort is unchecked against measurements", "r²SCAN": 1.3, "HSE06": 1.32, "PBEsol": 1.17}, {"member": "BCl3", "note": "2p3/2 of surface Si bonded to 3 Si, and to B of the species; its sort is unchecked against measurements", "r²SCAN": 0.12, "HSE06": 0.15, "PBEsol": 0.1}, {"member": "BMe3", "note": "2p3/2 of surface Si bonded to 3 Si, and to C of the species; its sort is unchecked against measurements", "r²SCAN": 0.11, "HSE06": 0.1, "PBEsol": 0.1}], "agreement": {"margin": 0.1, "all methods": {"on_each_member's_sign": {"agree": 1, "disagree": 0, "too_close_to_tell": 2}, "on_each_pair's_order": {"agree": 2, "disagree": 0, "too_close_to_tell": 1}}, "HSE06 against r²SCAN": {"on_each_member's_sign": {"agree": 2, "disagree": 0, "too_close_to_tell": 1}, "on_each_pair's_order": {"agree": 2, "disagree": 0, "too_close_to_tell": 1}, "mean_difference": 0.0133, "mean_absolute_difference_as_percent_of_the_mean_size": 3.9, "mean_absolute_difference_in_changes_between_members_as_percent_of_their_mean_size": 3.4}, "PBEsol against r²SCAN": {"on_each_member's_sign": {"agree": 1, "disagree": 0, "too_close_to_tell": 2}, "on_each_pair's_order": {"agree": 2, "disagree": 0, "too_close_to_tell": 1}, "mean_difference": -0.0533, "mean_absolute_difference_as_percent_of_the_mean_size": 10.5, "mean_absolute_difference_in_changes_between_members_as_percent_of_their_mean_size": 10.1}}}]}